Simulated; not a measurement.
{"formula": "Bi2AmO4I", "space_group": "P4/mmm", "property": "electric field gradients and quadrupole couplings", "method": {"name": "r²SCAN", "program": "dft", "known_error": "In our tests on 74 crystals, none a known magnet or with a U, 83 quadrupole couplings lay typically 10% from the measured ones, but small ones can be far off, and in four salts with nearly degenerate d orbitals Fe's Mössbauer splittings were mostly 1.6 to 3 times too large."}, "notes": ["The gradients are for atoms at rest. Vzz is the tensor's principal value of largest size. A coupling is the size of eQVzz/h, for the isotope's tabulated quadrupole moment Q (Stone, IAEA, INDC(NDS)-0833, 2021, and for Bi arXiv:2503.19488). The gradients are calculated with harder PAW data than usual, which can change the gradients at elements other than Bi by about a tenth.", "Spin–orbit coupling is left out, which can move the gradients at and beside Bi, Am and I. In our tests it moved some heavy elements' by next to nothing, and Bi's in Bi₂Se₃ by over half.", "The gradients are those of the magnetic state, whose order, uneven filling of the orbitals or slight distortion can give a site a gradient or an asymmetry that the structure's symmetry forbids. Where it makes a site's atoms differ, the largest is given. An NQR line leaves out the hyperfine field of that order, which would split it.", "The remaining notes are on the crystal's structure and ground state.", "Nearly all the compounds of Am from which the hull is built are copies of like elements' compounds, so a missing competing phase is likelier than usual.", "A partly filled 5f shell has several states in r²SCAN, and a calculation can end in one that is up to 0.1 eV per atom above the lowest, with another gap and another ranking of the magnetic orders. In our tests against measurement, r²SCAN bound trivalent americium too weakly, by about 0.8 eV for each Am atom, and tetravalent by 0.4. So it can make americium divalent where it really isn't.", "The ground state's moments on americium are the spins alone, without the orbital moments that spin–orbit coupling brings. In trivalent americium, the usual kind, the orbital moment cancels the spin, so americium may really have no moment.", "r²SCAN puts the filled 5f levels of americium too high and the empty ones too low, so the real gap may be much wider than r²SCAN's, as it was by 1.5 to 2 eV in our tests of three dioxides.", "With spin–orbit coupling a gap in r²SCAN is usually too narrow, so it needn't be nearer the real one than the gap without.", "r²SCAN can choose the wrong magnetic order, or give one to a crystal that really has none."], "structure": {"cell": {"a": 3.963, "c": 9.734}, "sites": [["Bi", "2g", 0, 0, 0.2584], ["Am", "1c", 0.5, 0.5, 0], ["O", "4i", 0, 0.5, 0.1489], ["I", "1d", 0.5, 0.5, 0.5]], "relaxed_in": "r²SCAN", "starting_structure": "a guess, made by putting other elements into another crystal's structure, with its cell estimated from like compounds, by learned potentials and a fit to DFT's volumes"}, "values": {"sites": {"Bi": {"Vzz_1e21_V_per_m2": -18.2, "asymmetry": 0.0, "Vzz_axis": "along c", "isotope": "209Bi", "quadrupole_coupling_size_MHz": 186, "highest_NQR_line_MHz": 31.0}, "Am": {"Vzz_1e21_V_per_m2": null}, "O": {"Vzz_1e21_V_per_m2": 6.87, "asymmetry": 0.79, "isotope": "17O", "quadrupole_coupling_size_MHz": 4.25, "highest_NQR_line_MHz": 1.16}, "I": {"Vzz_1e21_V_per_m2": 10.5, "asymmetry": 0.0, "isotope": "127I", "quadrupole_coupling_size_MHz": 175, "highest_NQR_line_MHz": 52.6}}}, "ground_state": {"method": "r²SCAN", "program": "dft", "energy_above_hull_meV_per_atom": 0, "magnetic_order": "antiferromagnetic"}, "notes_on_the_results": {"notes": ["In 10²¹ V/m², Vzz comes out as −16.5 (asymmetry 0.00) at Am. That isn't given as a value, since the f shell may be partly filled, and this calculation can't be relied on for which of its orbitals are filled.", "By Löwdin's projections, Bi's p orbital along the axis of Vzz holds 0.67 electrons, and the two across it 0.55 each on average. These counts move charge from anions to cations, so they compare only between sites with like neighbours, and to about 0.03 electron. In our tests an imbalance of under 0.2 electron followed the gradient poorly."]}, "run_times": {"this_property": ["r²SCAN single point with electric field gradients (16 atoms, 400 k-points, spin-polarised, 800 eV cutoff): 61 s on 16 vCPUs (Intel Xeon).", "r²SCAN single point (16 atoms, 400 k-points, spin-polarised): 42 s on 16 vCPUs (Intel Xeon).", "Together these used 27 vCPU-minutes."]}}